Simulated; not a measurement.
{"formula": "C6H5IO", "space_group": "P2_12_12_1", "property": "spin–orbit splittings at the band edges", "method": {"name": "r²SCAN with spin–orbit coupling", "program": "dft", "known_error": "In our tests on 11 semiconductors with no atom heavier than tellurium, r²SCAN's split-off energies were typically 5% under the measured ones (in Carrier and Wei, arXiv:cond-mat/0403409), while its gaps are usually too narrow, and its spin splittings have had only one test against measurement (Sakano et al., arXiv:1205.3005)."}, "notes": ["The bands, and so the gap, were made self-consistent with spin–orbit coupling, with no atom moved.", "Coordinates of k are in the reciprocal axes of the conventional cell.", "The remaining notes are on the crystal's structure and ground state.", "In a crystal of molecules, the gap in r²SCAN+rVV10 was typically 35 to 45% narrower than by G₀W₀ in our tests."], "structure": {"cell": {"a": 4.567, "b": 9.433, "c": 14.515}, "sites": [["C", "4a", 0.015, 0.3122, 0.1563], ["C", "4a", 0.0855, 0.5587, 0.0537], ["C", "4a", 0.0974, 0.0608, 0.3693], ["C", "4a", 0.1276, 0.9364, 0.319], ["C", "4a", 0.2007, 0.3144, 0.0804], ["C", "4a", 0.238, 0.4369, 0.0289], ["H", "4a", 0.013, 0.7161, 0.3039], ["H", "4a", 0.0483, 0.24, 0.4944], ["H", "4a", 0.1188, 0.5605, 0.4693], ["H", "4a", 0.2099, 0.1574, 0.3497], ["H", "4a", 0.1819, 0.781, 0.5612], ["O", "4a", 0.1236, 0.6769, 0.0001], ["I", "4a", 0.1263, 0.0645, 0.6966]], "relaxed_in": "r²SCAN+rVV10", "starting_structure": "a measured one from the Crystallography Open Database"}, "values": {"r²SCAN_gap_without_the_coupling_eV": 3.74, "r²SCAN_gap_with_the_coupling_eV": 3.69, "valence_top_at": "near k = (0.46, 0, 0.08)", "conduction_bottom_at": "near k = (0, 0.33, 0)", "valence_spin_splitting_meV": 17, "valence_spin_splitting_coefficient_α_eV_Å": 0.15, "conduction_spin_splitting_meV": 21, "conduction_spin_splitting_coefficient_α_eV_Å": 0.12}, "ground_state": {"method": "r²SCAN+rVV10", "program": "dft", "energy_above_hull_meV_per_atom": 210, "magnetic_order": "none"}, "notes_on_the_results": {"notes": ["Without the coupling, neither edge is a threefold level that lies clear of the other bands, so no split-off energy is given.", "Spins at the valence edge: the band's two branches lie 17 meV apart. The edge lies 0.068 Å⁻¹ from the zone-boundary point k = (0.5, 0, 0), where time reversal makes them meet, and 3.1 meV higher than the band there. Near that point they part by 2αk, with a linear coefficient α of 0.15 eV Å along [1 0 0] and next to nothing across it. The spins keep mostly to one axis, along [1 0 0]. Their component along it makes up 100% of their squared length, with each direction of k weighted by its splitting squared. Rashba's pattern makes up 0% of the spins' squared length, with the same weights.", "Spins at the conduction edge: the band's two branches lie 21 meV apart. The edge lies 0.111 Å⁻¹ from the zone-boundary point k = (0, 0.5, 0), where time reversal makes them meet, and 3.6 meV lower than the band there. Near that point they part by 2αk, with a linear coefficient α of 0.12 eV Å along [0 1 0] and next to nothing across it. The spins keep mostly to one axis, along [0 1 0]. Their component along it makes up 100% of their squared length, with each direction of k weighted by its splitting squared. Rashba's pattern makes up 0% of the spins' squared length, with the same weights.", "The remaining notes are on the crystal's structure and ground state.", "Its volume ends 5% smaller than in the measured structure from which it began. The calculation leaves out thermal and zero-point expansion."]}, "run_times": {"this_property": ["r²SCAN single point (52 atoms, 16 k-points): 37 s on 4 vCPUs (Intel Xeon).", "r²SCAN single point (52 atoms, 60 k-points): 28 s on 16 vCPUs (Intel Xeon).", "r²SCAN single point with band energies, 3 runs (52 atoms, 16 k-points): from 28 s (bands at 14 k-points) to 40 s (bands at 47 k-points) on 16 vCPUs (Intel Xeon), summing to 1.7 min.", "r²SCAN+SOC single point with band energies (52 atoms, 16 k-points, with a search for the band edges over many further k-points): 2.8 min on 16 vCPUs (AMD EPYC).", "Together these used 81 vCPU-minutes."]}}